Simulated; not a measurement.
{"material": "amorphous SiO₂/largely crystalline HfO₂ with an oxide layer of 50% Ca and 50% Sr", "family": "dipole layers between amorphous silica and largely crystalline hafnia", "design": {"dopant": "Sr", "codopant": "Ca", "share": 50}, "added_cations_1e14_per_cm2": {"Ca": 3.63, "Sr": 3.63}, "method": "Learned potentials made this structure. NEP89 quenched the two films, and PET-MAD relaxed them, and then, with every mass set to 25 u, melted the middle of the stack at 5000 K, held it at 3200 K for 4.5 ps, cooled it to 1400 K in 9 ps and then to 100 K, and relaxed it. r²SCAN at 500 eV (PAW, Γ point, dipole correction) then relaxed it for up to 12 steps, towards 0.12 eV/Å. Atoms tagged 0 stayed where the potentials put them, and those tagged 2 moved as one body. The undoped stacks' and crystalline oxides' values were calculated beforehand in the DFT code, with the same PAW files. A threshold shift is the vacuum step of a blank, which is the same stack with a layer of HfO₂, less this stack's.", "check_against_measurements": "This method missed its check: for six elements, differences between mean shifts were 0.32 V off, where 0.25 was allowed and predicting no change gives 0.44. That supports a large change's direction, and not its size. The other quantities are unchecked. No measured shift was compared for Ca. Measured with Sr alone, in other stacks: the most negative of five caps of unknown dose (Kirsch et al., Applied Physics Letters, 2008), whose shifts were 0.25 to 0.6 V in size (Sivasubramani et al., VLSI Symposium 2007).", "limits": "There is no silicon channel, gate metal or fixed charge, and the layer was put at the interface by hand. The potentials have no explicit long-range electrostatics. PET-MAD's energies favour large dipoles more than r²SCAN's do, so it probably exaggerates differences between layers. The slab's free faces can set its gap. The melt's height is fixed by an assumed volume for each oxide, which the added thickness mostly repeats.", "note": "This is one small glass. Its step scatters from glass to glass by 0.6 to 1.2 V, depending on the layer, so only the mean of many is a prediction. A state's shares are as the DFT code divides it among the atoms, and another division would give other shares.", "zero_of_the_shifts": "The blank only adds HfO₂ to HfO₂, which should shift nothing, yet its vacuum step lies 0.26 ± 0.05 V from that of the stack with no layer, for an unknown cause. So the zero of these shifts is unsure by about that much, and those from the blank were mostly more negative than the measured ones.", "threshold_shift_of_all_cells_V": {"mean": -1.178, "standard_error": 0.075, "cells": 127, "mean_from_the_stack_with_no_layer": -0.917}, "r2SCAN": {"vacuum_step_hafnia_less_silica_eV": -0.031, "slab_gap_eV": 4.126, "highest_filled_state_shares": {"O": 0.95, "Si": 0.0, "Hf": 0.03, "Sr": 0.01, "Ca": 0.01}, "lowest_empty_state_shares": {"O": 0.69, "Si": 0.25, "Hf": 0.01, "Sr": 0.04, "Ca": 0.02}, "threshold_shift_V": -1.553, "largest_force_left_eV_per_angstrom": 0.129, "dopants": {"Ca": {"effective_coordination_number": 4.96, "oxygen_bond_angstrom": 2.326, "share_of_its_oxygens_on_Si": 0.44, "share_of_its_oxygens_on_Hf": 0.61}, "Sr": {"effective_coordination_number": 5.66, "oxygen_bond_angstrom": 2.575, "share_of_its_oxygens_on_Si": 0.67, "share_of_its_oxygens_on_Hf": 0.48}}, "Si_O_Si_bridges": 42, "oxygens_on_one_Si": 12, "O_O_bonds": 0}, "structure_from_the_learned_potentials": {"cell_angstrom": [10.5, 10.5, 29.0], "elements": "O O Si O O O O Si O O O Si O O O Si O Si Si O O O O O O O Si O Si Si O O O Si O O Si O Si O Si O O O O Si O O Si O Si O O O O Si O O Si O O Si Si O O Si Si O Si Si O O O Hf O Hf O Hf Hf Hf Hf Hf O O O O O Hf O O O O O O O Hf O Hf O Hf O Hf O O Hf O Hf O Hf O O O Hf O O O O Hf O O O O O Hf O Hf Hf O O O Hf O Hf O O O O Hf O Hf O O O O Sr O Ca O Sr Sr O O Ca Ca O Sr O O Ca O", "tags": "0111011001111001111101001101100101010000011001100000110001111011000011011112221212222212111212112221222111221211112221221212112112111111222221211111111111111111", "positions_angstrom": [[8.967, 6.445, 8.346], [9.914, 1.005, 13.803], [1.605, 3.378, 12.086], [4.893, 6.99, 9.747], [9.405, 0.626, 8.232], [8.369, 5.526, 12.642], [9.272, 4.732, 10.425], [9.169, 3.607, 6.477], [5.308, 5.463, 5.518], [5.935, 1.685, 14.38], [9.585, 7.819, 12.51], [8.225, 7.1, 12.064], [3.212, 7.488, 11.763], [7.286, 8.563, 8.11], [1.901, 3.538, 7.759], [1.653, 0.406, 11.66], [9.11, 0.727, 10.946], [2.088, 4.341, 9.141], [9.838, 0.032, 9.691], [2.991, 9.102, 9.722], [4.008, 9.13, 7.599], [3.674, 4.698, 9.313], [6.119, 5.39, 7.951], [0.86, 5.498, 9.019], [5.136, 9.356, 10.94], [7.761, 0.287, 12.972], [3.455, 10.267, 8.594], [8.608, 2.877, 12.315], [4.09, 8.132, 10.611], [6.698, 5.622, 6.399], [3.082, 10.198, 5.437], [0.89, 0.045, 10.195], [2.336, 0.606, 7.77], [9.0, 1.295, 12.526], [7.866, 4.524, 6.052], [1.064, 1.832, 12.156], [9.377, 0.523, 6.605], [7.292, 7.122, 6.043], [1.704, 3.716, 6.156], [3.676, 7.601, 5.303], [1.979, 0.696, 6.175], [1.44, 9.685, 12.663], [3.281, 5.04, 15.618], [3.804, 6.419, 7.483], [4.608, 0.813, 9.117], [6.327, 8.17, 14.146], [5.664, 1.187, 11.804], [8.884, 2.026, 6.153], [8.414, 7.812, 9.02], [9.402, 3.874, 8.062], [4.685, 5.792, 8.674], [0.396, 0.261, 6.028], [1.733, 3.536, 10.457], [2.863, 3.63, 12.973], [2.661, 4.949, 5.593], [9.754, 5.168, 8.967], [0.123, 4.007, 5.795], [0.304, 4.333, 12.505], [6.215, 0.615, 13.25], [5.114, 7.201, 14.537], [7.929, 7.254, 10.462], [7.172, 8.71, 6.476], [9.26, 4.322, 11.992], [3.204, 0.746, 11.324], [8.358, 9.813, 6.107], [4.127, 9.036, 5.982], [3.829, 6.07, 5.9], [2.122, 2.226, 5.6], [1.719, 4.979, 16.194], [4.689, 0.425, 10.778], [5.762, 9.239, 5.81], [9.592, 8.895, 9.427], [5.08, 4.546, 17.882], [5.078, 6.026, 16.254], [6.184, 6.854, 17.744], [3.788, 9.492, 22.162], [0.287, 5.611, 23.642], [2.035, 1.655, 23.266], [3.502, 8.556, 18.357], [7.284, 4.248, 22.172], [5.583, 5.726, 19.531], [2.037, 6.908, 23.27], [9.026, 5.658, 21.69], [7.288, 8.056, 23.697], [9.024, 0.407, 21.679], [0.286, 8.053, 23.693], [3.739, 9.786, 20.066], [0.286, 4.245, 22.168], [7.238, 9.708, 20.053], [3.967, 6.994, 19.567], [7.275, 1.71, 19.683], [5.539, 8.377, 21.881], [3.59, 2.11, 16.034], [2.035, 5.657, 21.687], [2.086, 9.997, 17.959], [0.196, 8.836, 17.899], [7.284, 2.803, 23.695], [7.286, 9.494, 22.162], [9.032, 3.131, 21.878], [8.871, 5.789, 19.55], [9.035, 8.378, 21.878], [0.285, 9.493, 22.164], [7.28, 0.361, 23.636], [3.703, 7.746, 16.604], [7.336, 8.455, 18.47], [0.262, 9.83, 19.879], [9.032, 1.657, 23.264], [5.534, 3.131, 21.881], [1.96, 0.755, 19.594], [5.537, 5.66, 21.689], [9.29, 1.988, 17.81], [7.263, 7.052, 19.937], [0.183, 3.313, 18.27], [3.798, 1.759, 19.603], [3.787, 0.358, 23.635], [2.038, 3.128, 21.876], [0.286, 2.801, 23.688], [9.023, 0.763, 19.508], [5.533, 0.408, 21.677], [3.786, 8.052, 23.693], [7.27, 4.513, 19.938], [2.036, 8.378, 21.878], [9.079, 4.659, 17.9], [5.538, 6.907, 23.275], [5.502, 9.564, 18.062], [3.796, 2.9, 17.872], [5.534, 1.654, 23.265], [7.558, 8.212, 15.204], [3.776, 4.512, 20.065], [0.278, 0.36, 23.635], [5.56, 0.614, 19.533], [6.437, 4.859, 15.505], [2.23, 5.809, 19.613], [8.834, 9.834, 18.01], [0.298, 4.813, 19.926], [0.223, 1.95, 19.914], [7.283, 5.611, 23.652], [9.035, 6.908, 23.274], [3.783, 2.8, 23.695], [3.786, 4.244, 22.169], [2.033, 0.405, 21.682], [1.85, 2.139, 18.04], [3.786, 5.61, 23.644], [0.362, 9.254, 15.999], [1.179, 1.314, 15.57], [1.6, 7.503, 18.707], [5.131, 0.427, 16.072], [9.203, 7.33, 18.197], [2.596, 7.62, 14.372], [8.801, 5.888, 15.716], [0.727, 3.666, 16.129], [5.631, 9.698, 13.928], [9.47, 9.342, 14.244], [4.566, 3.458, 14.348], [0.906, 6.251, 15.669], [0.976, 7.908, 10.976], [2.07, 4.787, 17.858], [5.516, 1.77, 17.784], [7.267, 3.189, 17.897], [6.895, 7.719, 12.704]]}, "structure_after_r2SCAN": {"cell_angstrom": [10.5, 10.5, 29.0], "elements": "O O Si O O O O Si O O O Si O O O Si O Si Si O O O O O O O Si O Si Si O O O Si O O Si O Si O Si O O O O Si O O Si O Si O O O O Si O O Si O O Si Si O O Si Si O Si Si O O O Hf O Hf O Hf Hf Hf Hf Hf O O O O O Hf O O O O O O O Hf O Hf O Hf O Hf O O Hf O Hf O Hf O O O Hf O O O O Hf O O O O O Hf O Hf Hf O O O Hf O Hf O O O O Hf O Hf O O O O Sr O Ca O Sr Sr O O Ca Ca O Sr O O Ca O", "tags": "0111011001111001111101001101100101010000011001100000110001111011000011011112221212222212111212112221222111221211112221221212112112111111222221211111111111111111", "positions_angstrom": [[8.967, 6.445, 8.346], [9.902, 1.112, 13.31], [1.614, 3.603, 12.064], [4.858, 7.01, 9.732], [9.405, 0.626, 8.232], [8.297, 5.672, 12.635], [9.2, 4.837, 10.412], [9.169, 3.607, 6.477], [5.308, 5.463, 5.518], [5.498, 2.025, 14.237], [9.445, 8.004, 12.452], [8.104, 7.243, 12.038], [3.142, 7.558, 11.721], [7.286, 8.563, 8.11], [1.901, 3.538, 7.759], [1.623, 0.582, 11.826], [8.719, 0.765, 10.804], [2.067, 4.328, 9.152], [9.713, 0.086, 9.73], [2.918, 9.115, 9.678], [4.008, 9.13, 7.599], [3.65, 4.705, 9.319], [6.119, 5.39, 7.951], [0.86, 5.498, 9.019], [5.081, 9.389, 10.906], [7.545, 0.627, 13.118], [3.455, 10.267, 8.594], [8.374, 3.029, 12.162], [4.04, 8.162, 10.575], [6.698, 5.622, 6.399], [3.082, 10.198, 5.437], [0.677, 0.268, 10.436], [2.336, 0.606, 7.77], [8.723, 1.436, 12.326], [7.866, 4.524, 6.052], [1.525, 2.044, 12.542], [9.377, 0.523, 6.605], [7.292, 7.122, 6.043], [1.704, 3.716, 6.156], [3.676, 7.601, 5.303], [1.979, 0.696, 6.175], [1.459, 9.799, 12.758], [2.826, 5.56, 15.534], [3.804, 6.419, 7.483], [4.608, 0.813, 9.117], [6.109, 8.46, 14.018], [5.59, 1.327, 11.683], [8.884, 2.026, 6.153], [8.414, 7.812, 9.02], [9.402, 3.874, 8.062], [4.685, 5.792, 8.674], [0.396, 0.261, 6.028], [1.607, 3.457, 10.411], [2.825, 4.366, 12.674], [2.661, 4.949, 5.593], [9.754, 5.168, 8.967], [0.123, 4.007, 5.795], [0.172, 4.324, 12.482], [5.966, 0.913, 13.222], [4.868, 7.523, 14.388], [7.845, 7.287, 10.431], [7.172, 8.71, 6.476], [9.145, 4.435, 11.967], [3.129, 0.72, 11.226], [8.358, 9.813, 6.107], [4.127, 9.036, 5.982], [3.829, 6.07, 5.9], [2.122, 2.226, 5.6], [1.227, 5.609, 16.017], [4.637, 0.456, 10.75], [5.762, 9.239, 5.81], [9.571, 8.929, 9.452], [4.51, 5.157, 17.791], [4.664, 6.539, 16.186], [5.728, 7.44, 17.612], [3.221, 10.251, 21.997], [-0.281, 6.37, 23.477], [1.468, 2.415, 23.1], [2.974, 9.23, 18.168], [6.716, 5.007, 22.007], [5.026, 6.407, 19.41], [1.469, 7.667, 23.105], [8.459, 6.418, 21.525], [6.721, 8.815, 23.532], [8.457, 1.167, 21.514], [-0.281, 8.813, 23.528], [3.184, 10.496, 19.88], [-0.282, 5.004, 22.002], [6.678, 10.438, 19.894], [3.424, 7.692, 19.375], [6.702, 2.43, 19.477], [4.972, 9.137, 21.716], [3.065, 2.65, 15.795], [1.468, 6.416, 21.522], [1.59, 10.702, 17.792], [-0.352, 9.54, 17.825], [6.716, 3.562, 23.53], [6.718, 10.253, 21.997], [8.465, 3.891, 21.713], [8.309, 6.474, 19.4], [8.468, 9.137, 21.713], [-0.282, 10.252, 21.998], [6.713, 1.12, 23.471], [3.342, 8.382, 16.423], [6.808, 9.116, 18.359], [-0.274, 10.56, 19.714], [8.464, 2.416, 23.099], [4.967, 3.89, 21.716], [1.436, 1.463, 19.42], [4.97, 6.419, 21.523], [8.743, 2.674, 17.622], [6.704, 7.761, 19.832], [-0.366, 3.997, 18.122], [3.263, 2.478, 19.394], [3.22, 1.117, 23.47], [1.47, 3.888, 21.71], [-0.281, 3.56, 23.522], [8.447, 1.484, 19.333], [4.966, 1.168, 21.512], [3.219, 8.812, 23.527], [6.707, 5.216, 19.778], [1.469, 9.138, 21.713], [8.54, 5.335, 17.747], [4.97, 7.666, 23.11], [4.975, 10.19, 17.912], [3.252, 3.51, 17.617], [4.966, 2.413, 23.1], [7.33, 8.521, 15.069], [3.205, 5.254, 19.925], [-0.29, 1.12, 23.47], [5.016, 1.297, 19.352], [5.997, 5.238, 15.529], [1.674, 6.511, 19.45], [8.263, 10.521, 17.883], [-0.261, 5.521, 19.771], [-0.324, 2.67, 19.73], [6.715, 6.37, 23.487], [8.467, 7.668, 23.109], [3.215, 3.56, 23.529], [3.219, 5.004, 22.004], [1.466, 1.165, 21.517], [1.305, 2.824, 17.829], [3.218, 6.37, 23.479], [-0.17, 10.011, 15.959], [0.69, 1.875, 15.437], [1.083, 8.202, 18.516], [4.524, 0.911, 15.928], [8.703, 8.036, 18.145], [2.421, 8.011, 14.174], [8.473, 6.226, 15.488], [0.16, 4.35, 15.92], [5.391, 9.972, 13.797], [9.267, 9.583, 14.145], [4.283, 3.958, 14.246], [0.51, 6.896, 15.392], [0.933, 8.064, 11.011], [1.468, 5.479, 17.688], [4.958, 2.373, 17.546], [6.691, 3.878, 17.671], [6.753, 7.875, 12.634]]}, "run_times": ["melt and quench of 2 cells with the learned potential PET-MAD, 64 runs (160 atoms): 1,929 to 5,325 s each on 4 vCPUs (AMD EPYC, Intel Xeon).", "r²SCAN relaxation, 127 runs (160 atoms): 106 to 887 s each on 16 vCPUs (AMD EPYC, Intel Xeon).", "HSE06 single point, 4 runs (160 atoms): 398 to 723 s each on 16 vCPUs (AMD EPYC, Intel Xeon)."]}